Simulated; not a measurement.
{"formula": "YInTe3", "space_group": "Ama2", "property": "barrier to an ion's migration", "of": {"ion": "Y", "charge": 3, "mechanism": "vacancy", "path": "the easiest"}, "method": {"name": "a search for hops in the learned potential PET-MAD, which gave no path to be calculated in r²SCAN+rVV10", "program": "UPET 0.3.1 and ASE 3.30", "known_error": "Ions with a charge of over 2, whose supercells err more, weren't tested against measurements, but plain r²SCAN missed 15 measured barriers of other vacancies by 0.12 eV on average."}, "notes": ["Within one search, any second potential only recalculates the energies, with no atom moved, and its figures aren't given here.", "The values leave out spin–orbit coupling.", "The remaining notes are on the crystal's structure and ground state.", "Without spin–orbit coupling, a narrow gap in r²SCAN+rVV10 of a compound of Sb, Te, Hg or Tl can be too wide as well as too narrow.", "With spin–orbit coupling a gap in r²SCAN+rVV10 is usually too narrow, so it needn't be nearer the real one than the gap without."], "caution": "Some of these results are doubtful; see the notes after them.", "structure": {"cell": {"a": 4.418, "b": 23.582, "c": 7.241}, "sites": [["Y", "4b", 0.25, 0.1684, 0], ["In", "4b", 0.25, 0.3759, 0.0702], ["Te", "4b", 0.25, 0.0679, 0.7297], ["Te", "4b", 0.25, 0.2709, 0.2661], ["Te", "4b", 0.25, 0.3966, 0.6966]], "relaxed_in": "r²SCAN+rVV10", "starting_structure": "a calculated one from the Alexandria database"}, "values": {"barrier_eV": null}, "ground_state": {"method": "r²SCAN+rVV10", "program": "dft", "energy_above_hull_meV_per_atom": 41, "magnetic_order": "none"}, "notes_on_the_results": {"notes": ["No barrier is given, since in the learned potential PET-MAD the atoms round the vacancy rearrange too far for it to be followed from site to site, which can be a sign that the crystal itself is unstable. That rests on structures that the potential relaxed and DFT didn't."]}, "run_times": {"this_property": ["The learned potential PET-MAD, relaxations and nudged elastic bands for a vacancy's hops, unfinished (79 atoms): 30 s on 16 vCPUs (Intel Xeon)."]}}